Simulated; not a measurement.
{"formula": "YTiSi", "space_group": "P4/nmm", "property": "a calculation that gave no result", "of": {"calculation": "the spins' linear response", "settings": {"transition": "Curie", "functional": "r2SCAN"}}, "method": {"name": "the spins' linear response, for the crystal as relaxed in r²SCAN", "program": "dft"}, "notes": ["The remaining notes are on the crystal's structure and ground state.", "r²SCAN can give a metal moments that are too large, or that the real one lacks, and can choose the wrong order."], "structure": {"origin_choice": 2, "cell": {"a": 4.021, "c": 7.678}, "sites": [["Y", "2c", 0.25, 0.25, 0.3485], ["Ti", "2a", 0.75, 0.25, 0], ["Si", "2c", 0.25, 0.25, 0.7645]], "relaxed_in": "r²SCAN", "starting_structure": "a calculated one from the Materials Project"}, "ground_state": {"method": "r²SCAN", "program": "dft", "energy_above_hull_meV_per_atom": 0, "magnetic_order": "ferromagnetic"}, "notes_on_the_results": {"notes": ["The calculation in r²SCAN gave no ordering temperature. The response couldn't be completed, as happens where a moment dies on the finer mesh or the state is unstable, so there are no values."]}, "run_times": {"this_calculation": ["r²SCAN single point (6 atoms, 128 k-points, spin-polarised, light settings): 10 s on 4 vCPUs (Intel Xeon).", "r²SCAN single point with exchange couplings, stopped by an error (6 atoms, 864 k-points, spin-polarised): 2.1 min on 16 vCPUs (AMD EPYC).", "Together these used 34 vCPU-minutes."]}}